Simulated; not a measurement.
{"formula": "BiInSe3", "space_group": "Cmc2_1", "property": "electronic permittivity and Born charges", "method": {"name": "HSE06 perturbation theory, with the ions held, on the structure from r²SCAN+rVV10", "program": "dft", "known_error": "In our tests of HSE06 on 19 crystals without moments, the electronic permittivity was typically 2% from the measured one, and at worst 35% too low."}, "notes": ["The indices and the reflectance, at normal incidence, hold well below the gap and above the vibrations, and the polarisability is by Clausius and Mossotti's relation. A single permittivity is a mean over directions, and the single index and the reflectance follow from the mean electronic permittivity. The principal indices are listed lowest first, and the birefringence is their spread.", "Tensors have x along a and y in the plane of a and b, and a Born tensor is that of the atom at its site's listed position, with a row for each direction of the field. An element's sites are numbered in the structure's order.", "The structure's stability wasn't tested in HSE06.", "The values leave out spin–orbit coupling.", "The remaining notes are on the crystal's structure and ground state.", "Without spin–orbit coupling, the gap in r²SCAN+rVV10 of a compound of Pb, Bi or Po can be far wider than the real one, as it is in PbTe and Bi₂Te₃.", "With spin–orbit coupling a gap in r²SCAN+rVV10 is usually too narrow, so it needn't be nearer the real one than the gap without."], "caution": "Some of these results are doubtful; see the notes after them.", "values": {"electronic_permittivity": 9.95, "refractive_index": 3.15, "principal_refractive_indices": [2.825, 3.228, 3.382], "birefringence": 0.557, "reflectance_below_the_gap": 0.269, "electronic_polarisability_Å3_per_formula_unit": 25.1, "electronic_permittivity_tensor": [[11.4, 0, 0], [0, 7.98, 0], [0, 0, 10.4]], "born_charges_e": [{"site": "Bi", "mean": 4.18, "tensor": [[5.2, 0, 0], [0, 2.34, -0.31], [0, -0.32, 4.99]]}, {"site": "In", "mean": 3.5, "tensor": [[4.41, 0, 0], [0, 1.95, -0.37], [0, -0.37, 4.13]]}, {"site": "Se1", "mean": -2.25, "tensor": [[-2.11, 0, 0], [0, -0.99, 0.28], [0, 0.41, -3.66]]}, {"site": "Se2", "mean": -3.1, "tensor": [[-3.81, 0, 0], [0, -2.48, 0.19], [0, 1.03, -3.0]]}, {"site": "Se3", "mean": -2.33, "tensor": [[-3.69, 0, 0], [0, -0.83, 0.33], [0, 0.29, -2.46]]}]}, "structure": {"cell": {"a": 3.973, "b": 20.005, "c": 7.055}, "sites": [["Bi", "4a", 0, 0.1527, 0], ["In", "4a", 0, 0.3497, 0.0138], ["Se", "4a", 0, 0.0824, 0.3436], ["Se", "4a", 0, 0.2397, 0.6437], ["Se", "4a", 0, 0.4256, 0.3335]], "relaxed_in": "r²SCAN+rVV10", "starting_structure": "a calculated one from the Alexandria database"}, "ground_state": {"method": "r²SCAN+rVV10", "program": "dft", "energy_above_hull_meV_per_atom": 24, "magnetic_order": "none"}, "notes_on_the_results": {"notes": ["Those differ slightly, which adds to the error of any difference between the runs, and can by itself fail a check.", "The field's first k-mesh was too coarse, so HSE06's response is from a finer one.", "Light that passes straight through the layers has indices of 3.228 and 3.382, which differ by 0.153.", "Where the gap without exact exchange is narrow or closed, as it is here, HSE06's electronic permittivity can be far off. In our test on PbS, as HSE06 relaxed it, it was 24% too low.", "The remaining notes are on the crystal's structure and ground state.", "In a separate calculation of its elastic constants at 0 K, a strain lowered the structure's energy, so it came out mechanically unstable. These values are for it undistorted.", "Another structure of this formula, one built by analogy in space group P2_1/m, lies 22 meV per atom below the crystal."]}, "run_times": {"this_property": ["HSE06 single point (10 atoms, 20 k-points): 17 s on 16 vCPUs (AMD EPYC).", "HSE06 DFPT permittivity and Born charges with their ground state (10 atoms, 20 k-points): 13 min on 16 vCPUs (AMD EPYC).", "r²SCAN DFPT permittivity and Born charges with their ground state (10 atoms, 20 k-points): 3.5 min on 4 vCPUs (AMD EPYC).", "r²SCAN DFPT permittivity and Born charges with their ground state (10 atoms, 60 k-points, 270-point k-mesh for the density and further k-points of its own for the field's response): 86 s on 16 vCPUs (AMD EPYC).", "HSE06 DFPT permittivity and Born charges with their ground state (10 atoms, 80 k-points, further k-points of its own for the field's response): 5.7 min on 32 vCPUs (AMD EPYC).", "Together these used 7.1 vCPU-hours."]}}